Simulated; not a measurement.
{"formula": "Y2ScZn", "space_group": "Imm2", "property": "Bader charges", "method": {"name": "r²SCAN, with Bader's analysis of the density", "program": "our DFT code", "known_error": "In our tests on over 100 crystals, our DFT code's and VASP's mean charges of an element differed by 0.01 e in the median, and by about 0.3 e at most, in perchlorates, where our DFT code's match a calculation with all the electrons."}, "notes": ["A Bader charge is not an oxidation state: in a salt it's usually smaller, and in an alloy it also counts how the atoms share the space.", "Our own script averages the atoms' charges, and gives any maximum of the density on a bond between two like atoms of a non-metal or metalloid to those atoms.", "Electrons between the atoms, as in an electride, count as an atom's unless the density has a maximum there."], "caution": "Some of these results are doubtful; see the notes after them.", "values": {"mean_charges_e": {"Y": null, "Sc": null, "Zn": -2.04}, "mean_basin_volumes_Å3": {"Y": 22.1, "Sc": 21.1, "Zn": 33.2}, "electrons_outside_the_atoms_per_formula_unit": null}, "structure": {"cell": {"a": 3.604, "b": 5.133, "c": 11.134}, "sites": [["Y", "2a", 0, 0, 0], ["Y", "2b", 0, 0.5, 0.2137], ["Sc", "2a", 0, 0, 0.4209], ["Zn", "2b", 0, 0.5, 0.7269]], "relaxed_in": "r²SCAN", "starting_structure": "a calculated one from the Alexandria database"}, "ground_state": {"method": "r²SCAN", "program": "our DFT code", "energy_above_hull_meV_per_atom": 46, "magnetic_order": "none"}, "notes_on_the_results": {"notes": ["The density has maxima away from the nuclei, whose 0.51 electrons per formula unit belong to no atom.", "Some are so faint that a small change of the density could remove them. Y has +1.01 e with them and about +0.86 without and Sc has +0.52 e with them and about +0.32 without, so these charges are not settled.", "The basins leave out 4% of the cell, where the density is under 0.001 electrons per bohr³ or belongs to no atom."]}, "run_times": {"this_property": ["Our DFT code, r²SCAN single point with Bader charges (4 atoms, 1,944 k-points): 44 s on 4 vCPUs (AMD EPYC)."]}}